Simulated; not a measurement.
{"formula": "MgPdCu", "space_group": "Cm", "property": "optical response and colour of a metal", "method": {"name": "r²SCAN", "program": "dft", "known_error": "In our tests on 21 metals, its reflectance near 633 nm missed the measured one by 4 percentage points in the median, but by 19 to 28 in copper, TiN and AuAl₂, and in an earlier test by 38 in VN."}, "notes": ["The spectrum is that of independent particles, without local fields or spin–orbit coupling. The free electrons' damping isn't calculated, but taken as 0.1 eV. The transitions between bands are smeared by 0.1 eV, and their lifetimes, which would smooth peaks and dips, are left out.", "A reflectance is a flat surface's at normal incidence, and the colour is that of its mirror reflection in daylight. They and ε are means over polarisations. The film is free-standing and has that mean ε, and the sunlight is AM1.5G. The sphere is far smaller than the wavelength, and a value for a range is a mean over photon energy.", "r²SCAN puts the filled d bands of Cu too high, so any transitions from them begin too low, in a true metal by some tenths of an eV.", "The lowest plasmon is taken as the first energy at which ε₁ rises through zero with an ε₂ under 2, or under 5 if that zero is sharp. The strongest peak of energy loss can lie far higher. Over 8 eV ε₁ often grazes zero, so the plasmon can be many eV wide, and another zero could have counted. Its energy hasn't been tested against measurement."], "values": {"unscreened_plasma_energy_of_free_electrons_eV": 6.43, "least_unscreened_plasma_energy_over_polarisations_eV": 4.95, "polarisation_of_plasmon_and_onset": "in the direction in which the crystal conducts best", "lowest_plasmon_eV": 9.13, "interband_onset_eV": null, "reflectance_percent": {"450 nm": 55, "550 nm": 62, "633 nm": 66, "650 nm": 67}, "permittivity_at_633_nm": {"ε1": -9.1, "ε2": 13}, "interband_ε2": {"0.5 eV": 53, "0.75 eV": 41, "1 eV": 30, "1.25 eV": 19, "1.5 eV": 14, "2 eV": 12, "3 eV": 7.7, "5 eV": 5.6}, "plasmonic_quality_−ε1/ε2_at_633_nm": 0.73, "colour_CIELAB": {"L*": 83, "a*": 1, "b*": 6, "C*": 6}, "sunlight_absorbed_by_an_opaque_piece_percent": 30, "daylight_through_a_10_nm_film_percent": 33, "width_of_hyperbolic_range_eV": 0.0, "absorption_of_a_small_sphere_in_water_um2_per_um3": {"400 to 700 nm": 25, "700 to 1350 nm": 4.2}, "mean_interband_ε2_from_800_to_2500_nm": 30}, "structure": {"cell": {"a": 8.32, "b": 3.975, "c": 5.398, "beta": 105.09}, "sites": [["Mg", "2a", 0, 0, 0], ["Mg", "2a", 0.306, 0, 0.6361], ["Pd", "2a", 0.3335, 0, 0.1591], ["Pd", "2a", 0.6447, 0, 0.8028], ["Cu", "2a", 0.6598, 0, 0.3159], ["Cu", "2a", 0.98, 0, 0.4769]], "relaxed_in": "r²SCAN", "starting_structure": "a calculated one from the Open Quantum Materials Database"}, "ground_state": {"method": "r²SCAN", "program": "dft", "energy_above_hull_meV_per_atom": 82, "magnetic_order": "none"}, "notes_on_the_results": {"notes": ["The free electrons' plasma energy is 6.43 eV (7.8 at 11° from a, 6.3 along b and 5.0 at 26° from c). The plasmon is given for light polarised in the direction in which the crystal conducts best. With the transitions between bands, the lowest plasmon lies at 9.13 eV, where that polarisation's ε₁ rises through zero and ε₂, with the free electrons' part, is 2.0.", "For light polarised in the direction in which the crystal conducts best, the ε₂ of the transitions between bands is already over 1 at 0.3 eV, the lowest energy that is looked at, so no onset is given. A clear window, in which it stays under 1 just above the plasmon, is looked for only where the plasmon lies under 5 eV.", "At 633 nm, by axis, ε is −12 + 8.0i at 20° from a, −8.2 + 16i at 36° from c and −6.7 + 14i along b. Depending on the polarisation, the reflectance runs from 59 to 76%, a contrast of 16 points by the unrounded values.", "The absorption of a small sphere of it in water has no strong, clear peak between 0.5 and 5 eV, but rises to 88 μm² per μm³ by 5 eV. The sphere's plasmon needs ε₁ near −3.5 and a small ε₂.", "From 7.93 eV to 8 eV, the highest that is looked at, ε₁ is negative for one polarisation and positive for another. But to count as hyperbolic it has to be larger in size than ε₂ in both, and no such range is 0.05 eV wide. Within that stretch it comes nearest at 7.99 eV, where ε is −0.25 + 2.2i at 19° from c and 0.02 + 2.3i along b."]}, "run_times": {"this_property": ["r²SCAN single point with independent-particle optics (6 atoms, 768 k-points, 192-point k-mesh for the optics, 86 bands, k·p interpolation between the k-points): 1.7 min on 4 vCPUs (AMD EPYC)."]}}